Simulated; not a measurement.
{"formula": "Ba2Ag2AsP", "space_group": "P-6m2", "property": "piezoelectric response", "method": {"name": "r²SCAN+rVV10, from the Berry phases and stresses of strained cells, the Born charges and the vibrations at Γ, at 0 K, with the response to a field in r²SCAN", "program": "dft", "known_error": "In our tests of r²SCAN on three crystals like wurtzite, d₃₃ was 2 to 20% from the measured one, and a soft crystal's coefficients, or those whose electrons' and atoms' parts largely cancel, can be much further off."}, "notes": ["The coefficients are the independent ones of one domain, in Voigt's notation, with x along a and y in the plane of a and b. e is for a held strain, and d for a free crystal. Both change sign in the inverted crystal."], "caution": "Some of these results are doubtful; see the notes after them.", "values": {"largest_longitudinal_e_C_per_m2": 0.04, "largest_longitudinal_d_pC_per_N": 0.5, "largest_shear_d_pC_per_N": 1.0, "size_of_hydrostatic_d_pC_per_N": 0.0, "largest_longitudinal_g_mV_m_per_N": 2.6, "largest_thickness_coupling_k2_percent": 0.0, "largest_shear_thickness_coupling_k2_percent": 0.0, "largest_clamped_film_e31f_C_per_m2": 0.05, "largest_harvesting_figure_GPa": 0.02, "e_C_per_m2": {"e22": -0.04}, "d_pC_per_N": {"d22": -0.5}, "elastic_constants_GPa": {"C11": 122, "C12": 38.5, "C13": 30.3, "C33": 77.1, "C44": 32.7}}, "structure": {"cell": {"a": 4.548, "c": 8.881}, "sites": [["Ba", "2g", 0, 0, 0.2468], ["Ag", "1c", "1/3", "2/3", 0], ["Ag", "1f", "2/3", "1/3", 0.5], ["As", "1d", "1/3", "2/3", 0.5], ["P", "1e", "2/3", "1/3", 0]], "relaxed_in": "r²SCAN+rVV10", "starting_structure": "a calculated one from the Open Quantum Materials Database"}, "ground_state": {"method": "r²SCAN+rVV10", "program": "dft", "energy_above_hull_meV_per_atom": 4, "magnetic_order": "none"}, "notes_on_the_results": {"notes": ["The longitudinal e is largest in size along the lattice's [1 −1 0], at −0.04 C/m². Of that, +0.01 comes from the electrons with the atoms held, and −0.05 from the atoms' shifts.", "A plate's most nearly longitudinal thickness vibration has a coupling k² of under 0.1%, however the plate is cut. A shear thickness vibration's k² is under 0.1% in any cut.", "In a film that its substrate holds in the plane, the transverse coefficient e₃₁,f, which is the charge on its faces for a stretch in the plane, is up to 0.05 C/m² in size, with the film's normal along the lattice's [1 −1 0]. With that normal, e₃₁,f is +0.05 C/m² for a stretch along (x, y, z) = (0.50, 0.87, 0.00), against +0.01 for one across that. Of the +0.05, −0.01 comes from the electrons with the atoms held, and +0.06 from the atoms' shifts, to which the vibration at 175 cm⁻¹ (65% As and 33% Ag, by kinetic energy) gives +0.25. The harvesting figure e₃₁,f²/ε is under 0.1 GPa.", "In size, the largest longitudinal d is 0.5 pC/N, along the lattice's [1 −1 0]. The largest voltage coefficient g of a plate with electrodes on its faces, which is d over the free crystal's permittivity, both along its normal, is 2.6 mV m/N, along the lattice's [1 −1 0]. The largest shear coefficient of any cut is 1.0 pC/N in size, with the field along a, and the shear in a plane that contains the field. The crystal isn't polar, so an equal pressure on all sides gives no polarisation.", "No total e here reaches 0.1 C/m², and two programs' values can differ by 0.02 C/m², so e and the figures that follow from it are rough.", "A run warned that its k-mesh is coarse for the Berry phase, since the states at two neighbouring points overlap by only 0.78. So e and the figures that follow from it may be off, by an amount that we haven't tested.", "The remaining notes are on the crystal's structure and ground state.", "In r²SCAN+rVV10, a gap as narrow as this crystal's is often half the real one, or less."]}, "run_times": {"this_property": ["r²SCAN+rVV10 finite-difference Γ-point phonons with their ground state (6 atoms, 320 k-points): 46 s on 16 vCPUs (AMD EPYC).", "r²SCAN DFPT permittivity and Born charges with their ground state (6 atoms, 320 k-points, further k-points of its own for the field's response): 43 s on 16 vCPUs (AMD EPYC).", "r²SCAN+rVV10 single point with Berry-phase polarisation, 3 runs (6 atoms, 500 k-points): 16 s each on 4 vCPUs (AMD EPYC), summing to 48 s.", "r²SCAN+rVV10 single point with Berry-phase polarisation, 2 runs (6 atoms, 500 k-points): 13 to 14 s each on 16 vCPUs (AMD EPYC).", "Together these used 34 vCPU-minutes."]}}